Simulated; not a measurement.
{"formula": "Gd2MoO6", "space_group": "I4_1/acd", "property": "band gap", "method": {"name": "HSE06, without phonons or spin–orbit coupling", "program": "dft", "known_error": "In our tests on 25 oxides of early transition metals to which it gave 2 to 4 eV, HSE06 missed the measured gap, mostly an edge of absorption, by 0.4 eV on average, and was usually too wide."}, "notes": ["HSE06 with spin–orbit coupling isn't set up here for magnets.", "Coordinates of k are in the reciprocal axes of the conventional cell.", "The remaining notes are on the crystal's structure and ground state.", "r²SCAN can choose the wrong magnetic order, or give one to a crystal that really has none."], "structure": {"origin_choice": 2, "cell": {"a": 5.548, "c": 31.24}, "sites": [["Gd", "16d", 0, 0.25, 0.0373], ["Mo", "8a", 0, 0.25, 0.375], ["O", "16e", 0.2427, 0, 0.25], ["O", "32g", 0.1722, 0.0741, 0.8382]], "relaxed_in": "r²SCAN", "starting_structure": "a guess, made by putting other elements into another crystal's structure, and relaxing or resizing it with learned potentials"}, "values": {"band_gap_eV": 3.74, "gap_type": "indirect", "valence_top_at": "zone-boundary point k = (0.5, 0, 0.5)", "conduction_bottom_at": "Γ", "least_direct_gap_eV": 3.87, "least_direct_gap_at": "Γ", "band_gap_with_spin_orbit_eV": null}, "measured": ["Measured on Gd2MoO6 (C2/c): band gap 3.28 eV (powder, absorption edge from reflection spectrum)."], "ground_state": {"method": "r²SCAN", "program": "dft", "energy_above_hull_meV_per_atom": 9, "band_gap_eV": 2.77, "magnetic_order": "antiferromagnetic"}, "notes_on_the_results": {"notes": ["The remaining notes are on the crystal's structure and ground state.", "The crystal lies 9 meV per atom above another structure of this formula, one from the Materials Project in space group C2/c."]}, "run_times": {"this_property": ["HSE06 single point with band energies (36 atoms, 25 k-points, bands at 5 k-points, spin-polarised): 3.4 min on 32 vCPUs (AMD EPYC)."]}}